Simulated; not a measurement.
{"series": "The resistance of grain boundaries in CoAl (CsCl type): symmetric tilt about [1-10]", "what_changes": "the tilt angle, which is 0° on (001). A member keeps its usual name, which may be another description of the same boundary.", "about": "These values are gathered from the members' own records, and the series may have further members that aren't given here. A pair of members is compared in the methods that have both. The methods disagree on it if two put it in opposite orders, each by more than any stated margin, and it's otherwise too close to tell if one is within that margin. Signs are counted likewise. A percentage is null where the mean size is within the margin. Agreement between methods doesn't show that they're right.", "quantities": [{"quantity": "the specific resistance at 300 K, in fΩ m²", "methods_and_checks": [{"for": ["Σ51 (117)[1-10] symmetric tilt boundary, at 22.8°", "Σ43 (335)[1-10] symmetric tilt boundary, at 80.6°", "Σ17 (334)[1-10] symmetric tilt boundary, at 93.4°", "Σ57 (445)[1-10] symmetric tilt boundary, at 97.0°", "Σ3 (111)[1-10] symmetric tilt boundary, at 109.5°", "Σ41 (443)[1-10] symmetric tilt boundary, at 124.1°", "Σ59 (553)[1-10] symmetric tilt boundary, at 134.0°"], "about": "The resistance leaves out the perfect crystals' ballistic one. We found no usable measurement of the resistance of a boundary or fault in such a compound. On elemental metals' clean boundaries this method missed its lab check, as in earlier studies, since real polycrystals resisted up to several times as much."}, {"for": ["Σ19 (116)[1-10] symmetric tilt boundary, at 26.5°", "Σ27 (115)[1-10] symmetric tilt boundary, at 31.6°", "Σ9 (114)[1-10] symmetric tilt boundary, at 38.9°", "Σ57 (227)[1-10] symmetric tilt boundary, at 44.0°", "Σ11 (113)[1-10] symmetric tilt boundary, at 50.5°", "Σ33 (225)[1-10] symmetric tilt boundary, at 59.0°", "Σ3 (112)[1-10] symmetric tilt boundary, at 70.5°", "Σ11 (332)[1-10] symmetric tilt boundary, at 129.5°", "Σ9 (221)[1-10] symmetric tilt boundary, at 141.1°", "Σ27 (552)[1-10] symmetric tilt boundary, at 148.4°", "Σ19 (331)[1-10] symmetric tilt boundary, at 153.5°", "Σ33 (441)[1-10] symmetric tilt boundary, at 159.9°", "Σ51 (551)[1-10] symmetric tilt boundary, at 163.9°"], "about": "The resistance leaves out the perfect crystals' ballistic one. We found no usable measurement of the resistance of a boundary or fault in such a compound. On elemental metals' clean boundaries this method missed its lab check, as in earlier studies, since real polycrystals resisted up to several times as much."}], "members": [{"member": "Σ51 (117)[1-10] symmetric tilt boundary, at 22.8°"}, {"member": "Σ19 (116)[1-10] symmetric tilt boundary, at 26.5°"}, {"member": "Σ27 (115)[1-10] symmetric tilt boundary, at 31.6°"}, {"member": "Σ9 (114)[1-10] symmetric tilt boundary, at 38.9°"}, {"member": "Σ57 (227)[1-10] symmetric tilt boundary, at 44.0°"}, {"member": "Σ11 (113)[1-10] symmetric tilt boundary, at 50.5°"}, {"member": "Σ33 (225)[1-10] symmetric tilt boundary, at 59.0°"}, {"member": "Σ3 (112)[1-10] symmetric tilt boundary, at 70.5°"}, {"member": "Σ43 (335)[1-10] symmetric tilt boundary, at 80.6°"}, {"member": "Σ17 (334)[1-10] symmetric tilt boundary, at 93.4°"}, {"member": "Σ57 (445)[1-10] symmetric tilt boundary, at 97.0°"}, {"member": "Σ3 (111)[1-10] symmetric tilt boundary, at 109.5°"}, {"member": "Σ41 (443)[1-10] symmetric tilt boundary, at 124.1°"}, {"member": "Σ11 (332)[1-10] symmetric tilt boundary, at 129.5°"}, {"member": "Σ59 (553)[1-10] symmetric tilt boundary, at 134.0°"}, {"member": "Σ9 (221)[1-10] symmetric tilt boundary, at 141.1°"}, {"member": "Σ27 (552)[1-10] symmetric tilt boundary, at 148.4°"}, {"member": "Σ19 (331)[1-10] symmetric tilt boundary, at 153.5°"}, {"member": "Σ33 (441)[1-10] symmetric tilt boundary, at 159.9°"}, {"member": "Σ51 (551)[1-10] symmetric tilt boundary, at 163.9°"}]}]}